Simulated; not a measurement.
{"formula": "AgCuHgGeSe4", "space_group": "I-4", "property": "orbital make-up of the electronic states", "method": {"name": "r²SCAN+rVV10, with Löwdin's projections of the states", "program": "our DFT code", "known_error": "In our tests on 61 crystals, our DFT code and VASP agreed within 0.05 eV on a centre and 1 point on a share nine times in ten, but another choice of orbitals often changes a share by 10 to 60% of itself, and typically moves a centre by 0.1 eV, or by 0.3 for an early metal's d and 0.7 for a metal's p."}, "notes": ["Our DFT code projects the states on free atoms' orbitals, made orthogonal by Löwdin's method, and our own script averages over energy, so counts and shares are approximate.", "A shell's centre is the mean energy of the middle 80% of its filled states, over all its element's atoms, and its marks are the means around their 10% and 90% points. Its count includes its share of the bonds, so a formally empty shell has one too.", "Energies are from the Fermi level, and states are counted down to −12 eV, or −17 for Hg 5d, Ge 4s, Ge 4p and Se 4p. A shell may have gaps between its marks, so its centre is a mean and needn't be a level. Weight in a distant band can pull a mark far out, and the centre too.", "Densities of states are of both spins, and are converged to about 5%, except beside narrow peaks and in dips. Those at the Fermi level are averaged over about 0.1 eV, so beside a steep edge they take in its tail.", "The rest of the states lies in shells that aren't named, such as most elements' outer s, or in no orbital, as between the atoms. Most metals' empty p shells aren't projected on, so their neighbours' counts and shares take in part of that weight.", "These states are calculated without spin–orbit coupling, which would split Hg 5d and Se 4p.", "The remaining notes are on the crystal's structure and ground state.", "r²SCAN+rVV10 puts Cu's and Ag's filled d levels too high, so such a compound's gap is typically 0.6 to 1.1 eV too narrow, and can close."], "caution": "Some of these results are doubtful; see the notes after them.", "structure": {"cell": {"a": 5.891, "c": 11.251}, "sites": [["Ag", "2a", 0, 0, 0], ["Cu", "2b", 0, 0, 0.5], ["Hg", "2c", 0, 0.5, 0.25], ["Ge", "2d", 0, 0.5, 0.75], ["Se", "8g", 0.2118, 0.2559, 0.6209]], "relaxed_in": "r²SCAN+rVV10", "starting_structure": "a calculated one from the Open Quantum Materials Database"}, "values": {"filled_shells": {"Ag 4d": {"electrons_per_atom": 9.8, "centre_eV": -3.71, "lower_mark_eV": -4.8, "upper_mark_eV": -1.9}, "Cu 3d": {"electrons_per_atom": 9.7, "centre_eV": -1.94, "lower_mark_eV": -3.6, "upper_mark_eV": -0.7}, "Hg 5d": {"electrons_per_atom": 10.0, "centre_eV": -7.14, "lower_mark_eV": -7.3, "upper_mark_eV": -6.1}, "Ge 4s": {"electrons_per_atom": 1.3, "centre_eV": -10.09, "lower_mark_eV": -14.7, "upper_mark_eV": -5.6}, "Ge 4p": {"electrons_per_atom": 2.2, "centre_eV": null, "lower_mark_eV": null, "upper_mark_eV": -2.2}, "Se 4p": {"electrons_per_atom": 4.7, "centre_eV": -3.42, "lower_mark_eV": -6.3, "upper_mark_eV": -0.8}}, "states_at_the_fermi_level_per_eV_per_atom": 0.005, "mean_states_per_eV_per_atom_in_ranges_from_the_fermi_level": {"−1.5 to 0 eV": 0.64, "−0.3 to 0 eV": 0.19, "0 to 0.3 eV": 0.002, "0 to 1.5 eV": 0.12}, "shares_at_the_fermi_level_percent": {"Se 4p": 61, "Cu 3d": 27, "Ag 4d": 8, "Hg 5d": 1, "the rest": 3}, "states_at_the_fermi_level_per_eV_per_atom_of_its_element": {"Ag 4d": 0.003, "Cu 3d": 0.01, "Hg 5d": 0.001, "Ge 4s": 0.0, "Ge 4p": 0.0, "Se 4p": 0.006}}, "ground_state": {"method": "r²SCAN+rVV10", "program": "our DFT code", "energy_above_hull_meV_per_atom": 12, "magnetic_order": "none"}, "notes_on_the_results": {"notes": ["Part of Ge 4p lies far down, among the s bands, which pull its lower mark down to −13.7 eV, and can pull its centre too, which comes out at −6.17 eV, so neither is given as a value.", "Averaged over about 0.1 eV, the curve that gives the ranges' means has 0.037 at its own Fermi level, so the figures at the Fermi level depend much on how the states are smeared and sampled.", "Within 1.5 eV of the Fermi level the density of states, per eV and atom and averaged over about 0.1 eV, is highest (0.95) at −1.25 eV. Within 1.5 eV of the Fermi level it is lowest (0.002) at +0.15 eV."]}, "run_times": {"this_property": ["Our DFT code, r²SCAN+rVV10 single point with density of states (8 atoms, 7×7×7 k-mesh, 13×13×13 k-mesh for the density of states): 51 s on 16 vCPUs (Intel Xeon)."]}}